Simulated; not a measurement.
{"formula": "RbMgVBr6", "space_group": "C2", "property": "band gap", "method": {"name": "HSE06, without phonons or spin–orbit coupling", "program": "dft", "known_error": "In our tests on 44 magnetic insulators of 3d metals, HSE06 missed the measured gap, mostly an edge of absorption, by 0.7 eV on average, and was usually too wide."}, "notes": ["The least direct gap is taken within one spin.", "Excitations within a partly filled d shell can absorb light far below this gap.", "Coordinates of k are in the reciprocal axes of the conventional cell.", "The remaining notes are on the crystal's structure and ground state.", "The crystal's structure is within 0.1 Å of space group P312.", "r²SCAN+U+rVV10 can choose the wrong magnetic order, or give one to a crystal that really has none.", "With a U, an order of the d orbitals can distort a crystal far more than it really does."], "caution": "The crystal's structure or ground state is in some doubt; see the notes after the results.", "structure": {"cell": {"a": 6.728, "b": 11.664, "c": 7.542, "beta": 90.34}, "sites": [["Rb", "2a", 0, 0, 0], ["Mg", "2b", 0, 0.3332, 0.5], ["V", "2b", 0, 0.6676, 0.5], ["Br", "4c", 0.127, 0.5053, 0.7], ["Br", "4c", 0.1752, 0.8125, 0.6977], ["Br", "4c", 0.1909, 0.1801, 0.6967]], "relaxed_in": "r²SCAN+U+rVV10 (U = 1 eV on V)", "starting_structure": "a calculated one from the Alexandria database"}, "values": {"band_gap_eV": 2.65, "gap_type": "indirect, but nearly direct", "valence_top_at": "Γ", "conduction_bottom_at": "zone-boundary point k = (0, 1, 0)", "least_direct_gap_eV": 2.67, "least_direct_gap_at": "zone-boundary point k = (0, 1, 0)", "sizes_of_the_largest_moments_within_atomic_spheres_μB": {"V": 1.84}}, "ground_state": {"method": "r²SCAN+U+rVV10", "program": "dft", "energy_above_hull_meV_per_atom": 39, "band_gap_eV": 1.42, "magnetic_order": "ferromagnetic", "kind_of_order_is_decided_in_this_method": false}, "notes_on_the_results": {"notes": ["Both edges belong to the majority spin.", "The remaining notes are on the crystal's structure and ground state.", "The crystal's relaxation began in space group P312 with 9 atoms in the primitive cell, and didn't keep that symmetry.", "The magnetic order is undecided, since the lowest states are too close to rank with confidence.", "The gap depends on the order: in r²SCAN+U+rVV10 and on the same k-points, another state, with opposed spins and no net moment, has a gap that is 0.11 eV wider."]}, "run_times": {"this_property": ["HSE06 single point with band energies (9 atoms, 3×3×3 k-mesh, bands at 5 k-points, spin-polarised): 1.8 min on 16 vCPUs (AMD EPYC)."]}}